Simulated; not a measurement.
{"formula": "SrLa2PtO5", "space_group": "P4/mbm", "property": "electric field gradients and quadrupole couplings", "method": {"name": "r²SCAN", "program": "dft", "known_error": "In our tests on 74 crystals, 83 quadrupole couplings of various elements lay typically 10% from the measured ones, and within 25% four times in five, though small ones can be far off."}, "notes": ["The gradients are for atoms at rest. Vzz is the tensor's principal value of largest size. A coupling is the size of eQVzz/h, for the isotope's tabulated quadrupole moment Q (Stone, IAEA, INDC(NDS)-0833, 2021). A site's number counts its element's sites in the structure's order.", "Spin–orbit coupling is left out, which can move the gradients at and beside Pt. In our tests it moved some heavy elements' by next to nothing, and Bi's in Bi₂Se₃ by over half.", "The remaining notes are on the crystal's structure and ground state.", "In our tests on compounds of Rh, Ir, Pd, Pt or Au with oxygen or a halogen, the gap in r²SCAN was typically 30 to 50% narrower than HSE06's, which may itself be too wide.", "With spin–orbit coupling a gap in r²SCAN is usually too narrow, so it needn't be nearer the real one than the gap without."], "caution": "Some of these results are doubtful; see the notes after them.", "structure": {"cell": {"a": 6.852, "c": 5.877}, "sites": [["Sr", "2a", 0, 0, 0], ["La", "4h", 0.1739, 0.6739, 0.5], ["Pt", "2d", 0, 0.5, 0], ["O", "2b", 0, 0, 0.5], ["O", "8k", 0.3545, 0.8545, 0.242]], "relaxed_in": "r²SCAN", "starting_structure": "a calculated one from the Alexandria database"}, "values": {"sites": {"Sr": {"Vzz_1e21_V_per_m2": -1.82, "asymmetry": 0.0, "isotope": "87Sr", "quadrupole_coupling_size_MHz": 13.4, "highest_NQR_line_MHz": 2.24}, "La": {"Vzz_1e21_V_per_m2": 6.6, "asymmetry": 0.93, "Vzz_axis": "along c", "isotope": "139La", "quadrupole_coupling_size_MHz": 32.9, "highest_NQR_line_MHz": 6.39}, "Pt": {"Vzz_1e21_V_per_m2": null}, "O1": {"Vzz_1e21_V_per_m2": 1.46, "asymmetry": 0.0, "isotope": "17O", "quadrupole_coupling_size_MHz": 0.903, "highest_NQR_line_MHz": 0.271}, "O2": {"Vzz_1e21_V_per_m2": 7.52, "asymmetry": 0.03, "isotope": "17O", "quadrupole_coupling_size_MHz": 4.66, "highest_NQR_line_MHz": 1.4}}}, "ground_state": {"method": "r²SCAN", "program": "dft", "energy_above_hull_meV_per_atom": 41, "magnetic_order": "none"}, "notes_on_the_results": {"notes": ["In 10²¹ V/m², Vzz comes out as +18.0 (asymmetry 0.15) at Pt. That isn't given as a value, since it's what is left of large parts that cancel, on which our codes have disagreed.", "Where the asymmetry is near 1, Vzz's sign and axis say little."]}, "run_times": {"this_property": ["r²SCAN single point with electric field gradients (18 atoms, 128 k-points): 18 s on 4 vCPUs (AMD EPYC)."]}}